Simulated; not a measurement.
{"formula": "AgAu2PS4", "space_group": "I222", "property": "large polarons", "method": {"name": "r²SCAN+rVV10, by Fröhlich's model and Feynman's solution of it, from the band masses, the Born charges and the vibrations at Γ, with the response to a field in r²SCAN", "program": "dft", "known_error": "In our tests on six simple semiconductors and halides, the electrons' coupling lay within 20% of the value that follows from measurements in five (listed by Devreese, arXiv:cond-mat/0004497) and was half of it in CuCl (whose measured phonon we took from memory), and holes, edges of d or f bands and compounds of Pb, Bi or Po weren't tested."}, "notes": ["Spin–orbit coupling is left out. Where an edge is made of the levels of Au, other than s levels, it can change that carrier's mass severalfold, and the other values change with the mass.", "Masses are in electron masses, at the polar phonons' energy from each band edge, and α is the Fröhlich coupling. The model leaves out short-range forces, which can trap a carrier whatever its α.", "Here k is in the reciprocal vectors of the cell that is given.", "The remaining notes are on the crystal's structure and ground state.", "r²SCAN+rVV10 puts Cu's and Ag's filled d levels too high, so such a compound's gap is typically 0.6 to 1.1 eV too narrow, and can close.", "With spin–orbit coupling a gap in r²SCAN+rVV10 is usually too narrow, so it needn't be nearer the real one than the gap without."], "caution": "Some of these results are doubtful; see the notes after them.", "structure": {"cell": {"a": 6.026, "b": 6.352, "c": 8.967}, "sites": [["Ag", "2a", 0, 0, 0], ["Au", "4h", 0.5, 0.2561, 0], ["P", "2d", 0, 0.5, 0], ["S", "8k", 0.1847, 0.3118, 0.8558]], "relaxed_in": "r²SCAN+rVV10", "starting_structure": "a calculated one from the Alexandria database"}, "values": {"electron_frohlich_coupling": null, "electron_polaron_binding_meV": null, "electron_polaron_mass_m_e": null, "hole_frohlich_coupling": null, "hole_polaron_binding_meV": null, "hole_polaron_mass_m_e": null, "mean_longitudinal_polar_phonon_meV": null}, "ground_state": {"method": "r²SCAN+rVV10", "program": "dft", "energy_above_hull_meV_per_atom": 40, "magnetic_order": "none"}, "notes_on_the_results": {"notes": ["A vibration at Γ is imaginary, at 56i cm⁻¹, so the crystal would distort. That vibration's kinetic energy is 71% Ag, 15% Au and 13% S.", "ε∞ is 6.84. What follows is for the undistorted crystal, and leaves out any vibration that stays imaginary with the long wave's own field. By the others, 1/ε∞ − 1/ε₀, as a mean over directions, is 0.0466. The longitudinal polar modes that screen most lie between 1 and 63 meV. One mean stands for them only roughly. Of all this, only ε∞ counts as a value.", "Electrons, at a point near k = (0.22, 0, 1): the conductivity mass is 0.59, and α uses ⟨√m⟩² = 0.60. Summed over the polar modes, α is 2.32, and with a mean phonon of 6 meV the length √(ħ/2mω) is 32.8 Å. The polaron is bound by 14.3 meV, and its mass is 0.95. None of these numbers for the electrons counts as a value, since the crystal would distort, and since in r²SCAN+rVV10 another valley at Γ, or a flat stretch of the band, lies within 0.05 eV of their edge, and the model leaves that out.", "Holes, at the zone-boundary point k = (0, 0, 1): the conductivity mass is 0.45, and α uses ⟨√m⟩² = 0.50. Summed over the polar modes, α is 2.20, and with a mean phonon of 6 meV the length √(ħ/2mω) is 36.7 Å. The polaron is bound by 12.8 meV, and its mass is 0.70. By direction and band, the masses run from about 0.24 to 1.1 or more, so one mass stands for them only roughly. None of these numbers for the holes counts as a value, since the crystal would distort.", "With so narrow a calculated gap, ε∞ and a light band's mass can be far off, and the polarons' values with them."]}, "run_times": {"this_property": ["r²SCAN+rVV10 finite-difference Γ-point phonons with their ground state (8 atoms, 108 k-points): 46 s on 16 vCPUs (AMD EPYC).", "r²SCAN DFPT permittivity and Born charges with their ground state (8 atoms, 108 k-points, further k-points of its own for the field's response): 33 s on 16 vCPUs (AMD EPYC).", "r²SCAN+rVV10 single point with band energies, 6 runs (8 atoms, 4×4×4 k-mesh): from 8 s (bands at 14 k-points) to 36 s (bands at 18 k-points) on 4 vCPUs, summing to 1.7 min.", "Together these used 28 vCPU-minutes."]}}